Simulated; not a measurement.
{"material": "amorphous SiO₂/largely crystalline HfO₂ with an oxide layer of 75% Ga and 25% Pr", "family": "dipole layers between amorphous silica and largely crystalline hafnia", "design": {"dopant": "Ga", "codopant": "Pr", "share": 25}, "added_cations_1e14_per_cm2": {"Ga": 5.44, "Pr": 1.81}, "method": "Learned potentials made this structure. NEP89 quenched the two films, and PET-MAD relaxed them, and then, with every mass set to 25 u, melted the middle of the stack at 5000 K, held it at 3200 K for 4.5 ps, cooled it to 1400 K in 9 ps and then to 100 K, and relaxed it. r²SCAN in our DFT code at 500 eV (PAW, Γ point, dipole correction) then relaxed it for up to 12 steps, towards 0.12 eV/Å. Atoms tagged 0 stayed where the potentials put them, and those tagged 2 moved as one body. The undoped stacks' and crystalline oxides' values were calculated beforehand in our DFT code, with the same PAW files. A threshold shift is the vacuum step of a blank, which is the same stack with a layer of HfO₂, less this stack's. The learned potential is poor for open 4f shells, so it melted La in place of Pr, and only the DFT relaxation tells the two apart. There Pr is trivalent, with its 4f electrons held in the core, so their levels are left out of the gap.", "check_against_measurements": "This method missed its check: for six elements, differences between mean shifts were 0.32 V off, where 0.25 was allowed and predicting no change gives 0.44. That supports a large change's direction, and not its size. The other quantities are unchecked. No measured shift was compared for Ga. No measured shift was compared for Pr.", "limits": "There is no silicon channel, gate metal or fixed charge, and the layer was put at the interface by hand. The potentials have no explicit long-range electrostatics. PET-MAD's energies favour large dipoles more than r²SCAN's do, so it probably exaggerates differences between layers. The slab's free faces can set its gap. The melt's height is fixed by an assumed volume for each oxide, which the added thickness mostly repeats.", "note": "This is one small glass. Its step scatters from glass to glass by 0.6 to 1.2 V, depending on the layer, so only the mean of many is a prediction. A state's shares are as our DFT code divides it among the atoms, and another division would give other shares.", "caution": "Some of these results are doubtful; see the notes after them.", "zero_of_the_shifts": "The blank only adds HfO₂ to HfO₂, which should shift nothing, yet its vacuum step lies 0.26 ± 0.05 V from that of the stack with no layer, for an unknown cause. So the zero of these shifts is unsure by about that much, and those from the blank were mostly more negative than the measured ones. This layer's mean shift is negative from the blank and positive from the stack with no layer, so the calculation doesn't show which way it moves a threshold.", "threshold_shift_of_all_cells_V": {"mean": -0.034, "standard_error": 0.068, "cells": 127, "mean_from_the_stack_with_no_layer": 0.227}, "r2SCAN": {"vacuum_step_hafnia_less_silica_eV": -2.685, "slab_gap_eV": 3.4, "highest_filled_state_shares": {"O": 0.96, "Si": 0.03, "Hf": 0.0, "Pr": 0.0, "Ga": 0.01}, "lowest_empty_state_shares": {"O": 0.41, "Si": 0.0, "Hf": 0.56, "Pr": 0.0, "Ga": 0.02}, "threshold_shift_V": 1.769, "largest_force_left_eV_per_angstrom": 0.114, "dopants": {"Ga": {"effective_coordination_number": 4.02, "oxygen_bond_angstrom": 1.876, "share_of_its_oxygens_on_Si": 0.45, "share_of_its_oxygens_on_Hf": 0.5}, "Pr": {"effective_coordination_number": 5.48, "oxygen_bond_angstrom": 2.411, "share_of_its_oxygens_on_Si": 0.42, "share_of_its_oxygens_on_Hf": 0.67}}, "Si_O_Si_bridges": 40, "oxygens_on_one_Si": 16, "O_O_bonds": 0}, "structure_from_the_learned_potentials": {"cell_angstrom": [10.5, 10.5, 29.0], "elements": "O O O O O O O O O O Si O O Si O Si O Si Si Si O O Si O Si Si O O O O O O O O O Si Si Si Si O O O O Si Si Si Si O O O O O O Si O Si Si Si O Si Si O O O Si O O O O O O O O O Hf O O Hf O O O O Hf Hf O Hf Hf O O O O O O O Hf Hf Hf O O O Hf O O O O Hf O O O O O Hf Hf O O O O Hf O O O Hf Hf O O Hf Hf O O O Hf O Hf O O Hf Hf O Hf O Hf O O O O O O Pr O O O Ga O O O Pr Ga Ga O Ga O O Ga Ga", "tags": "11111101011001100110110011000111111010000000110010101101010001010100000021221212222211112112111112211221111222121222221121212211222221111121221111111111111111111111", "positions_angstrom": [[1.803, 7.027, 11.386], [6.239, 8.386, 10.11], [8.7, 9.744, 10.362], [0.767, 0.444, 10.425], [10.153, 5.439, 11.106], [2.905, 4.866, 15.585], [4.453, 9.65, 6.86], [2.557, 0.638, 16.245], [8.537, 1.467, 6.411], [8.388, 7.134, 10.56], [3.284, 7.428, 11.926], [7.376, 3.233, 5.098], [0.946, 4.693, 7.1], [3.425, 6.409, 15.059], [8.585, 9.971, 14.589], [6.876, 3.673, 9.022], [5.668, 2.308, 6.623], [7.288, 9.787, 13.602], [1.448, 1.974, 10.448], [7.638, 4.477, 6.139], [7.66, 4.629, 10.097], [6.996, 2.111, 9.462], [7.037, 1.801, 5.884], [3.736, 7.984, 8.919], [0.679, 3.517, 13.054], [10.076, 10.19, 9.626], [4.227, 7.091, 6.512], [0.634, 2.072, 6.692], [2.06, 8.692, 6.993], [7.529, 8.814, 12.385], [3.293, 6.943, 13.531], [4.445, 6.656, 11.022], [9.807, 4.205, 13.586], [0.581, 2.672, 11.661], [0.077, 6.858, 13.411], [10.15, 5.696, 7.124], [7.69, 8.543, 10.804], [1.544, 3.213, 7.429], [5.978, 0.838, 9.27], [6.539, 0.26, 5.506], [0.088, 8.867, 8.826], [5.784, 6.479, 8.489], [7.687, 3.846, 7.637], [4.573, 2.698, 7.749], [8.846, 3.402, 16.216], [5.059, 7.358, 9.68], [0.469, 8.68, 7.244], [9.09, 5.178, 5.999], [5.552, 0.289, 10.726], [5.279, 3.87, 8.664], [6.723, 0.778, 13.357], [10.352, 9.984, 6.468], [2.933, 1.676, 10.964], [8.501, 0.644, 15.736], [9.738, 0.863, 8.598], [0.747, 6.069, 12.141], [5.798, 6.813, 6.882], [8.916, 5.694, 10.103], [4.536, 1.378, 8.705], [9.944, 0.983, 6.998], [3.575, 8.362, 7.33], [10.166, 4.373, 16.144], [6.461, 5.6, 6.052], [3.507, 8.976, 11.72], [6.073, 9.755, 6.723], [1.626, 4.805, 12.699], [9.519, 5.755, 8.617], [6.605, 8.215, 6.571], [3.15, 3.108, 7.088], [6.627, 10.364, 8.139], [1.504, 2.949, 9.017], [10.481, 7.232, 6.727], [4.764, 1.375, 22.084], [1.231, 5.361, 18.113], [1.262, 8.097, 23.474], [1.259, 9.35, 21.891], [3.624, 0.418, 13.45], [6.51, 5.512, 22.374], [8.905, 2.131, 15.224], [1.264, 6.625, 22.086], [6.51, 4.137, 23.844], [8.258, 9.352, 21.891], [10.011, 5.514, 22.374], [4.763, 2.845, 23.476], [4.677, 7.725, 18.33], [1.288, 3.965, 19.741], [10.026, 1.22, 18.517], [4.551, 2.155, 15.043], [8.261, 6.628, 22.084], [8.359, 5.614, 18.411], [10.102, 2.728, 19.878], [1.264, 4.099, 21.894], [6.636, 8.01, 19.898], [6.35, 0.016, 20.219], [2.966, 6.709, 18.49], [1.262, 9.162, 19.807], [3.009, 1.246, 18.242], [3.013, 1.697, 23.901], [3.011, 4.138, 23.852], [10.076, 7.07, 16.307], [8.392, 4.064, 19.725], [10.007, 1.699, 23.901], [3.013, 6.949, 23.902], [6.502, 5.204, 20.225], [2.946, 7.954, 20.116], [6.437, 6.581, 18.509], [5.042, 6.249, 15.299], [6.511, 9.389, 23.849], [8.262, 1.38, 22.075], [4.762, 6.627, 22.082], [2.996, 10.488, 20.147], [10.009, 0.262, 22.375], [4.8, 3.839, 19.693], [6.51, 6.946, 23.901], [10.011, 6.948, 23.9], [4.767, 9.352, 21.889], [4.758, 4.1, 21.893], [3.011, 0.263, 22.374], [3.024, 5.273, 20.104], [7.007, 0.843, 16.42], [1.26, 1.375, 22.091], [4.699, 9.146, 19.797], [4.763, 8.096, 23.474], [9.741, 8.005, 19.338], [3.012, 9.39, 23.843], [8.261, 2.846, 23.47], [6.37, 1.135, 18.379], [3.016, 2.721, 19.794], [8.261, 4.104, 21.888], [6.516, 1.696, 23.898], [8.26, 8.097, 23.475], [10.01, 4.14, 23.845], [6.514, 0.26, 22.373], [4.755, 2.516, 17.928], [6.653, 2.774, 19.591], [9.363, 5.907, 14.682], [8.251, 9.223, 19.875], [6.026, 9.196, 14.55], [1.261, 2.848, 23.478], [1.424, 7.994, 18.157], [3.012, 5.51, 22.378], [10.006, 9.39, 23.846], [10.112, 5.217, 20.264], [4.854, 5.184, 18.134], [4.694, 10.482, 18.231], [8.711, 2.842, 17.769], [7.672, 4.411, 15.794], [5.383, 3.975, 16.01], [9.789, 0.247, 16.66], [1.414, 2.752, 17.789], [8.23, 0.278, 18.638], [2.77, 1.569, 14.658], [1.401, 2.691, 14.307], [1.233, 0.098, 18.359], [10.068, 10.449, 20.272], [1.032, 9.042, 16.126], [10.008, 6.574, 18.099], [6.449, 7.507, 15.294], [7.708, 6.768, 14.26], [1.434, 4.166, 16.529], [2.783, 7.377, 16.173], [7.06, 7.606, 16.993], [5.238, 0.588, 14.352], [3.884, 0.23, 11.507]]}, "structure_after_r2SCAN": {"cell_angstrom": [10.5, 10.5, 29.0], "elements": "O O O O O O O O O O Si O O Si O Si O Si Si Si O O Si O Si Si O O O O O O O O O Si Si Si Si O O O O Si Si Si Si O O O O O O Si O Si Si Si O Si Si O O O Si O O O O O O O O O Hf O O Hf O O O O Hf Hf O Hf Hf O O O O O O O Hf Hf Hf O O O Hf O O O O Hf O O O O O Hf Hf O O O O Hf O O O Hf Hf O O Hf Hf O O O Hf O Hf O O Hf Hf O Hf O Hf O O O O O O Pr O O O Ga O O O Pr Ga Ga O Ga O O Ga Ga", "tags": "11111101011001100110110011000111111010000000110010101101010001010100000021221212222211112112111112211221111222121222221121212211222221111121221111111111111111111111", "positions_angstrom": [[1.85, 6.953, 11.166], [6.278, 8.416, 10.023], [8.732, 9.757, 10.361], [0.804, 0.444, 10.404], [10.161, 5.386, 11.068], [3.157, 4.88, 15.319], [4.453, 9.65, 6.86], [2.882, 0.609, 16.01], [8.537, 1.467, 6.411], [8.415, 7.128, 10.538], [3.266, 7.465, 11.77], [7.376, 3.233, 5.098], [0.946, 4.693, 7.1], [3.627, 6.417, 14.826], [8.816, 10.034, 14.306], [6.876, 3.673, 9.022], [5.668, 2.308, 6.623], [7.44, 9.878, 13.438], [1.469, 1.975, 10.42], [7.638, 4.477, 6.139], [7.654, 4.624, 10.105], [6.991, 2.112, 9.468], [7.037, 1.801, 5.884], [3.736, 7.984, 8.919], [0.772, 3.55, 12.996], [10.1, 10.195, 9.617], [4.227, 7.091, 6.512], [0.634, 2.072, 6.692], [2.06, 8.692, 6.993], [7.502, 8.793, 12.302], [3.273, 7.034, 13.382], [4.518, 6.712, 11.01], [9.929, 4.251, 13.537], [0.623, 2.621, 11.686], [0.235, 6.884, 13.271], [10.15, 5.696, 7.124], [7.719, 8.541, 10.733], [1.544, 3.213, 7.429], [5.978, 0.838, 9.27], [6.539, 0.26, 5.506], [0.088, 8.867, 8.826], [5.784, 6.479, 8.489], [7.687, 3.846, 7.637], [4.573, 2.698, 7.749], [9.1, 3.437, 15.992], [5.087, 7.388, 9.644], [0.469, 8.68, 7.244], [9.09, 5.178, 5.999], [5.564, 0.266, 10.716], [5.279, 3.87, 8.664], [6.89, 0.863, 13.168], [10.352, 9.984, 6.468], [2.958, 1.722, 10.942], [8.826, 0.681, 15.469], [9.738, 0.863, 8.598], [0.818, 6.046, 11.998], [5.798, 6.813, 6.882], [8.912, 5.679, 10.088], [4.536, 1.378, 8.705], [9.944, 0.983, 6.998], [3.575, 8.362, 7.33], [10.395, 4.438, 16.018], [6.461, 5.6, 6.052], [3.343, 9.02, 11.556], [6.073, 9.755, 6.723], [1.723, 4.797, 12.564], [9.519, 5.755, 8.617], [6.605, 8.215, 6.571], [3.15, 3.108, 7.088], [6.627, 10.364, 8.139], [1.504, 2.949, 9.017], [10.481, 7.232, 6.727], [5.133, 1.374, 21.78], [1.606, 5.323, 17.812], [1.631, 8.095, 23.17], [1.628, 9.349, 21.586], [3.726, 0.387, 13.315], [6.879, 5.511, 22.069], [9.221, 2.178, 14.985], [1.633, 6.624, 21.782], [6.879, 4.136, 23.54], [8.627, 9.351, 21.587], [10.38, 5.513, 22.069], [5.132, 2.844, 23.171], [5.029, 7.715, 18.047], [1.648, 3.961, 19.42], [10.398, 1.23, 18.225], [4.717, 2.234, 14.755], [8.63, 6.627, 21.779], [8.714, 5.629, 18.151], [10.46, 2.741, 19.587], [1.633, 4.098, 21.59], [7.006, 8.026, 19.568], [6.72, 0.024, 19.93], [3.315, 6.698, 18.202], [1.61, 9.151, 19.524], [3.372, 1.226, 17.966], [3.382, 1.696, 23.597], [3.38, 4.137, 23.548], [10.348, 7.141, 16.131], [8.737, 4.058, 19.424], [10.376, 1.698, 23.597], [3.382, 6.948, 23.597], [6.841, 5.213, 19.93], [3.312, 7.969, 19.818], [6.788, 6.575, 18.2], [5.254, 6.27, 14.924], [6.88, 9.388, 23.545], [8.631, 1.379, 21.771], [5.13, 6.626, 21.778], [3.356, 10.5, 19.85], [10.378, 0.262, 22.07], [5.148, 3.846, 19.386], [6.879, 6.945, 23.596], [10.38, 6.947, 23.595], [5.136, 9.35, 21.584], [5.127, 4.099, 21.588], [3.38, 0.262, 22.069], [3.393, 5.268, 19.82], [7.354, 0.886, 16.174], [1.629, 1.374, 21.786], [5.066, 9.139, 19.487], [5.132, 8.095, 23.169], [10.091, 8.008, 19.115], [3.381, 9.388, 23.538], [8.63, 2.846, 23.166], [6.734, 1.161, 18.101], [3.358, 2.724, 19.484], [8.63, 4.103, 21.584], [6.885, 1.694, 23.594], [8.629, 8.096, 23.17], [10.379, 4.139, 23.541], [6.883, 0.259, 22.069], [5.104, 2.526, 17.639], [6.992, 2.787, 19.334], [9.526, 5.994, 14.572], [8.612, 9.241, 19.579], [6.204, 9.314, 14.449], [1.63, 2.847, 23.174], [1.713, 7.932, 17.929], [3.381, 5.509, 22.074], [10.375, 9.389, 23.542], [10.484, 5.244, 19.946], [5.202, 5.184, 17.82], [5.065, 10.484, 17.939], [9.0, 2.83, 17.53], [7.888, 4.421, 15.631], [5.617, 4.035, 15.698], [10.139, 0.259, 16.349], [1.714, 2.707, 17.491], [8.598, 0.291, 18.346], [2.958, 1.621, 14.474], [1.578, 2.816, 14.314], [1.578, 0.056, 18.068], [10.43, 10.472, 19.983], [1.349, 9.014, 15.906], [10.406, 6.542, 17.904], [6.628, 7.551, 14.995], [7.892, 6.776, 14.0], [1.676, 4.057, 16.145], [3.115, 7.367, 16.017], [7.354, 7.554, 16.652], [5.375, 0.634, 14.113], [3.869, 0.229, 11.384]]}, "notes_on_the_results": {"known_limit": "Where our DFT code holds a lanthanide's 4f shell in the core, it uses pslibrary's PAW files with an added f projector. That projector was set by agreement with VASP, so a repeat in VASP isn't wholly independent. "}, "run_times": ["melt and quench of 2 cells with the learned potential PET-MAD, 64 runs (164 atoms): 2,189 to 5,315 s each on 4 vCPUs (AMD EPYC, Intel Xeon).", "r²SCAN relaxation in our DFT code, 127 runs (164 atoms): 112 to 1,288 s each on 16 vCPUs (AMD EPYC, Intel Xeon).", "HSE06 single point in our DFT code, 4 runs (164 atoms): 423 to 804 s each on 16 vCPUs (AMD EPYC, Intel Xeon).", "r²SCAN relaxation in our DFT code (164 atoms): 599 s on 16 vCPUs (AMD EPYC)."]}